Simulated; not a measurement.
{"formula": "Ag6InGa", "space_group": "R-3", "property": "orbital make-up of the electronic states", "method": {"name": "r²SCAN, with Löwdin's projections of the states", "program": "our DFT code", "known_error": "In our tests on 61 crystals, our DFT code and VASP agreed within 0.05 eV on a centre and 1 point on a share nine times in ten, but another choice of orbitals often changes a share by 10 to 60% of itself, and typically moves a centre by 0.1 eV, or by 0.3 for an early metal's d and 0.7 for a metal's p."}, "notes": ["Our DFT code projects the states on free atoms' orbitals, made orthogonal by Löwdin's method, and our own script averages over energy, so counts and shares are approximate.", "A shell's centre is the mean energy of the middle 80% of its filled states, over all its element's atoms, and its marks are the means around their 10% and 90% points. Its count includes its share of the bonds, so a formally empty shell has one too.", "Energies are from the Fermi level, and states are counted down to −12 eV, or −17 for In 5s, In 5p, Ga 4s and Ga 4p. A shell may have gaps between its marks, so its centre is a mean and needn't be a level. Weight in a distant band can pull a mark far out, and the centre too.", "Densities of states are of both spins, and are converged to about 5%, except beside narrow peaks and in dips. Those at the Fermi level are averaged over about 0.1 eV, so beside a steep edge they take in its tail.", "The rest of the states lies in shells that aren't named, such as most elements' outer s, or in no orbital, as between the atoms. Most metals' empty p shells aren't projected on, so their neighbours' counts and shares take in part of that weight.", "These states are calculated without spin–orbit coupling, which would split In 5p."], "values": {"filled_shells": {"Ag 4d": {"electrons_per_atom": 9.8, "centre_eV": -4.95, "lower_mark_eV": -6.1, "upper_mark_eV": -3.7}, "In 5s": {"electrons_per_atom": 1.4, "centre_eV": -5.74, "lower_mark_eV": -7.9, "upper_mark_eV": -1.0}, "In 5p": {"electrons_per_atom": 2.6, "centre_eV": -3.03, "lower_mark_eV": -6.2, "upper_mark_eV": -0.4}, "Ga 4s": {"electrons_per_atom": 1.5, "centre_eV": -6.07, "lower_mark_eV": -8.3, "upper_mark_eV": -1.2}, "Ga 4p": {"electrons_per_atom": 2.5, "centre_eV": -3.02, "lower_mark_eV": -6.2, "upper_mark_eV": -0.4}}, "states_at_the_fermi_level_per_eV_per_atom": 0.25, "mean_states_per_eV_per_atom_in_ranges_from_the_fermi_level": {"−1.5 to 0 eV": 0.32, "−0.3 to 0 eV": 0.3, "0 to 0.3 eV": 0.22, "0 to 1.5 eV": 0.26}, "shares_at_the_fermi_level_percent": {"Ga 4p": 25, "In 5p": 23, "Ag 4d": 12, "In 5s": 5, "Ga 4s": 3, "the rest": 32}, "states_at_the_fermi_level_per_eV_per_atom_of_its_element": {"Ag 4d": 0.039, "In 5s": 0.095, "In 5p": 0.45, "Ga 4s": 0.065, "Ga 4p": 0.5}}, "structure": {"cell": {"a": 7.71, "c": 8.567}, "sites": [["Ag", "18f", 0.0075, 0.3057, 0.243], ["In", "3a", 0, 0, 0], ["Ga", "3b", 0, 0, 0.5]], "relaxed_in": "r²SCAN", "starting_structure": "a calculated one from the Alexandria database"}, "ground_state": {"method": "r²SCAN", "program": "our DFT code", "energy_above_hull_meV_per_atom": 55, "magnetic_order": "none"}, "notes_on_the_results": {"notes": ["Within 1.5 eV of the Fermi level the density of states, per eV and atom and averaged over about 0.1 eV, is highest (0.40) at −0.70 eV. Within 1.5 eV of the Fermi level it is lowest (0.19) at +0.25 eV.", "The remaining notes are on the crystal's structure and ground state.", "The crystal's relaxation began in space group P-1 with 8 atoms in the primitive cell, and ended within 0.03 Å of the higher symmetry of space group R-3."]}, "run_times": {"this_property": ["Our DFT code, r²SCAN single point with density of states (8 atoms, 7×7×7 k-mesh, 13×13×13 k-mesh for the density of states): 92 s on 16 vCPUs (Intel Xeon)."]}}